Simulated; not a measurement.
{"series": "XPS lines: the O vacancy in a stack of amorphous HfO₂ on amorphous InGaZn₄O₇, by its depth at interface 2, amorphous InGaZn₄O₇ over amorphous HfO₂", "what_changes": "its depth. The atom with the hole differs too, as each member says", "about": "These values are gathered from the members' own records, and the series may have further members that aren't given here. A pair of members is compared in the methods that have both. The methods disagree on it if two put it in opposite orders, each by more than any stated margin, and it's otherwise too close to tell if one is within that margin. Signs are counted likewise. A percentage is null where the mean size is within the margin. Agreement between methods doesn't show that they're right.", "quantities": [{"quantity": "the change that the defect makes in an atom's O 1s binding energy, in eV, with the defect in charge +2", "methods_and_checks": ["XPS binding energies by ΔSCF in VASP 6.6.1, with plane waves to 420 eV and PAW potentials, in the screened hybrid HSE06, the meta-GGA r²SCAN and the GGA PBEsol, each self-consistent. A binding energy is the total energy with one core electron taken from one atom, less the ground state's, with the atoms held. The valence electrons relax about the hole. The hole is spherical and has no spin, and the other core electrons are frozen, so there are no multiplets, spin–orbit splittings, satellites or widths. The structures were relaxed beforehand in our DFT code's HSE06. The runs have the one k-point (¼, ¼, ¼). The electron leaves the cell, and the hole's periodic images are removed by this study's own solution of Komsa and Pasquarello's model, with the layers' calculated optical permittivities. That leaves a lone hole at its nearest interface, with the thick layer on each side going on for ever, and with any layer of under 8.5 Å between them as it is. No layer has free carriers. The defect has the lowest form that a search found near its site, from starts that were built by rule or proposed by learned potentials. It's named as it was built, and its bonds show what it became. Only a few of the added and near atoms have a hole. Most near ones were picked for a bond to an added atom or for the largest change of their potential in our DFT code, so they aren't typical. Each charge has the spin that a search for lower electronic states found in our DFT code, and keeps it with the hole. Of the charges that stayed at the defect, those given are up to three that HSE06 has lowest as the Fermi level crosses the upper half of the gap of amorphous InGaZn₄O₇, with the one at its top, and the neutral one of a bare O vacancy. None under −4 was tried, and those over +4 only for some impurities and added protons. The defect's own images are removed by that model too, with static permittivities, and its cell is lined up with the clean stack at the far atoms. Each binding energy is calculated as a difference from the same line in a gas, and put on an absolute scale by the measured O 1s at 539.9 eV in H₂O (as given in Huang, J. Chem. Theory Comput., 20, 7990, 2024). A shift uses no measured value. The valence edge of amorphous InGaZn₄O₇ is its bulk's, at the layer's middle in the clean stack, in each functional's own bands, and a crystal's includes spin–orbit coupling. Its distance from this cell's last filled level is our DFT code's, with r²SCAN's for PBEsol. A measurement from the Fermi level is higher by that level's height over the edge. Against measurements, this study's HSE06 values (r²SCAN's at metals) were off on average by 0.32 eV (28.4%) in 55 shifts of atoms at interfaces or defects (with the right sign in 50 of the 51 of 0.3 eV or more), 0.33 eV (12.1%) in 16 shifts between layers (with the right sign in 16 of the 16 of 0.3 eV or more) and 0.42 eV (42% of a typical shift of 1 eV) in 38 lines counted from another element's or from a metal's Fermi level. Our marks are 25% with nine right signs in ten for each of the first two groups, and 0.5 eV for the third. By those, the first misses. Without GeO₂'s values, whose miss led us to change Ge's PAW file, the first group was 0.29 eV (26.6%) off, and the first misses. 49 more measured values have no calculated one. A measured peak's assignment to a bonding is itself often inferred, and some were measured on another shell, as Ga's and Ge's 3d. Of the shifts in the first two groups, O's 12 were 0.50 eV (32.1%) off. As a test of the frozen core, HSE06's shifts between gas molecules were set against all-electron ΔSCF in PySCF: O 1s was, on average over 15 shifts, 0.02 eV (1%) off. Each value is one atom's, in one small model, and atoms of one bonding differ by a few tenths of an eV in a glass. The core is frozen but for the hole."], "members": [{"member": "a vacancy of O (built at O206), 3.1 Å into the amorphous HfO₂ from interface 2: O69, 1.4 Å from the defect's centre, with bonds to three Hf and one Zn", "note": "With the defect in charge +2, 4 bonds beyond the defect's own atoms have formed or broken, so the changes include a rearrangement of the stack.", "HSE06": 0.92, "r²SCAN": 0.89}, {"member": "a vacancy of O (built at O249), 2.0 Å into the amorphous InGaZn₄O₇ from interface 2: O215, 0.8 Å from the defect's centre, with bonds to two Zn and one Ga", "note": "With the defect in charge +2, a neighbouring O has moved into the vacant site; Zn45 lies 1.7 Å from its own site in the clean stack; O215 lies 2.2 Å from its own site in the clean stack; 19 bonds beyond the defect's own atoms have formed or broken, so the changes include a rearrangement of the stack."}, {"member": "a vacancy of O (built at O249), 2.0 Å into the amorphous InGaZn₄O₇ from interface 2: O255, 3.5 Å from the defect's centre, with bonds to two Hf and one Zn", "note": "With the defect in charge +2, a neighbouring O has moved into the vacant site; Zn45 lies 1.7 Å from its own site in the clean stack; O215 lies 2.2 Å from its own site in the clean stack; 19 bonds beyond the defect's own atoms have formed or broken, so the changes include a rearrangement of the stack."}]}, {"quantity": "the change that the defect makes in an atom's O 1s binding energy, in eV, with the defect in charge 0", "methods_and_checks": ["XPS binding energies by ΔSCF in VASP 6.6.1, with plane waves to 420 eV and PAW potentials, in the screened hybrid HSE06, the meta-GGA r²SCAN and the GGA PBEsol, each self-consistent. A binding energy is the total energy with one core electron taken from one atom, less the ground state's, with the atoms held. The valence electrons relax about the hole. The hole is spherical and has no spin, and the other core electrons are frozen, so there are no multiplets, spin–orbit splittings, satellites or widths. The structures were relaxed beforehand in our DFT code's HSE06. The runs have the one k-point (¼, ¼, ¼). The electron leaves the cell, and the hole's periodic images are removed by this study's own solution of Komsa and Pasquarello's model, with the layers' calculated optical permittivities. That leaves a lone hole at its nearest interface, with the thick layer on each side going on for ever, and with any layer of under 8.5 Å between them as it is. No layer has free carriers. The defect has the lowest form that a search found near its site, from starts that were built by rule or proposed by learned potentials. It's named as it was built, and its bonds show what it became. Only a few of the added and near atoms have a hole. Most near ones were picked for a bond to an added atom or for the largest change of their potential in our DFT code, so they aren't typical. Each charge has the spin that a search for lower electronic states found in our DFT code, and keeps it with the hole. Of the charges that stayed at the defect, those given are up to three that HSE06 has lowest as the Fermi level crosses the upper half of the gap of amorphous InGaZn₄O₇, with the one at its top, and the neutral one of a bare O vacancy. None under −4 was tried, and those over +4 only for some impurities and added protons. The defect's own images are removed by that model too, with static permittivities, and its cell is lined up with the clean stack at the far atoms. Each binding energy is calculated as a difference from the same line in a gas, and put on an absolute scale by the measured O 1s at 539.9 eV in H₂O (as given in Huang, J. Chem. Theory Comput., 20, 7990, 2024). A shift uses no measured value. The valence edge of amorphous InGaZn₄O₇ is its bulk's, at the layer's middle in the clean stack, in each functional's own bands, and a crystal's includes spin–orbit coupling. Its distance from this cell's last filled level is our DFT code's, with r²SCAN's for PBEsol. A measurement from the Fermi level is higher by that level's height over the edge. Against measurements, this study's HSE06 values (r²SCAN's at metals) were off on average by 0.32 eV (28.4%) in 55 shifts of atoms at interfaces or defects (with the right sign in 50 of the 51 of 0.3 eV or more), 0.33 eV (12.1%) in 16 shifts between layers (with the right sign in 16 of the 16 of 0.3 eV or more) and 0.42 eV (42% of a typical shift of 1 eV) in 38 lines counted from another element's or from a metal's Fermi level. Our marks are 25% with nine right signs in ten for each of the first two groups, and 0.5 eV for the third. By those, the first misses. Without GeO₂'s values, whose miss led us to change Ge's PAW file, the first group was 0.29 eV (26.6%) off, and the first misses. 49 more measured values have no calculated one. A measured peak's assignment to a bonding is itself often inferred, and some were measured on another shell, as Ga's and Ge's 3d. Of the shifts in the first two groups, O's 12 were 0.50 eV (32.1%) off. As a test of the frozen core, HSE06's shifts between gas molecules were set against all-electron ΔSCF in PySCF: O 1s was, on average over 15 shifts, 0.02 eV (1%) off. Each value is one atom's, in one small model, and atoms of one bonding differ by a few tenths of an eV in a glass. The core is frozen but for the hole."], "members": [{"member": "a vacancy of O (built at O206), 3.1 Å into the amorphous HfO₂ from interface 2: O69, 2.3 Å from the defect's centre, with bonds to three Hf and one Zn", "note": "With the defect in charge 0, 5 bonds beyond the defect's own atoms have formed or broken, so the changes include a rearrangement of the stack; in a cell of twice the area, where it may have relaxed to another form, the potential at these atoms differs by up to 0.35 eV in our DFT code's HSE06. Going by the potential at this atom in our DFT code's HSE06, a cell of twice the area would add +0.35 eV to its line.", "HSE06": -0.46, "r²SCAN": -0.44}, {"member": "a vacancy of O (built at O249), 2.0 Å into the amorphous InGaZn₄O₇ from interface 2: O215, 2.4 Å from the defect's centre, with bonds to three Zn and one Ga", "note": "With the defect in charge 0, Zn45 lies 2.2 Å from its own site in the clean stack; 8 bonds beyond the defect's own atoms have formed or broken, so the changes include a rearrangement of the stack."}, {"member": "a vacancy of O (built at O249), 2.0 Å into the amorphous InGaZn₄O₇ from interface 2: O255, 3.5 Å from the defect's centre, with bonds to two Hf and one Zn", "note": "With the defect in charge 0, Zn45 lies 2.2 Å from its own site in the clean stack; 8 bonds beyond the defect's own atoms have formed or broken, so the changes include a rearrangement of the stack."}]}, {"quantity": "the change that the defect makes in an atom's Zn 2p binding energy, in eV, with the defect in charge 0", "methods_and_checks": ["XPS binding energies by ΔSCF in VASP 6.6.1, with plane waves to 420 eV and PAW potentials, in the screened hybrid HSE06, the meta-GGA r²SCAN and the GGA PBEsol, each self-consistent. A binding energy is the total energy with one core electron taken from one atom, less the ground state's, with the atoms held. The valence electrons relax about the hole. The hole is spherical and has no spin, and the other core electrons are frozen, so there are no multiplets, spin–orbit splittings, satellites or widths. The structures were relaxed beforehand in our DFT code's HSE06. The runs have the one k-point (¼, ¼, ¼). The electron leaves the cell, and the hole's periodic images are removed by this study's own solution of Komsa and Pasquarello's model, with the layers' calculated optical permittivities. That leaves a lone hole at its nearest interface, with the thick layer on each side going on for ever, and with any layer of under 8.5 Å between them as it is. No layer has free carriers. The defect has the lowest form that a search found near its site, from starts that were built by rule or proposed by learned potentials. It's named as it was built, and its bonds show what it became. Only a few of the added and near atoms have a hole. Most near ones were picked for a bond to an added atom or for the largest change of their potential in our DFT code, so they aren't typical. Each charge has the spin that a search for lower electronic states found in our DFT code, and keeps it with the hole. Of the charges that stayed at the defect, those given are up to three that HSE06 has lowest as the Fermi level crosses the upper half of the gap of amorphous InGaZn₄O₇, with the one at its top, and the neutral one of a bare O vacancy. None under −4 was tried, and those over +4 only for some impurities and added protons. The defect's own images are removed by that model too, with static permittivities, and its cell is lined up with the clean stack at the far atoms. Each binding energy is calculated as a difference from the same line in a gas, and put on an absolute scale by the measured Zn 2p₃/₂ at 1029.1 eV in Zn (as given in J. Chem. Phys., 68, 696, 1978). A shift uses no measured value. The valence edge of amorphous InGaZn₄O₇ is its bulk's, at the layer's middle in the clean stack, in each functional's own bands, and a crystal's includes spin–orbit coupling. Its distance from this cell's last filled level is our DFT code's, with r²SCAN's for PBEsol. A measurement from the Fermi level is higher by that level's height over the edge. Against measurements, this study's HSE06 values (r²SCAN's at metals) were off on average by 0.32 eV (28.4%) in 55 shifts of atoms at interfaces or defects (with the right sign in 50 of the 51 of 0.3 eV or more), 0.33 eV (12.1%) in 16 shifts between layers (with the right sign in 16 of the 16 of 0.3 eV or more) and 0.42 eV (42% of a typical shift of 1 eV) in 38 lines counted from another element's or from a metal's Fermi level. Our marks are 25% with nine right signs in ten for each of the first two groups, and 0.5 eV for the third. By those, the first misses. Without GeO₂'s values, whose miss led us to change Ge's PAW file, the first group was 0.29 eV (26.6%) off, and the first misses. 49 more measured values have no calculated one. A measured peak's assignment to a bonding is itself often inferred, and some were measured on another shell, as Ga's and Ge's 3d. As a test of the frozen core, HSE06's shifts between gas molecules were set against all-electron ΔSCF in PySCF: Zn 2p was, on average over 2 shifts, 0.07 eV (5%) too small. Each value is one atom's, in one small model, and atoms of one bonding differ by a few tenths of an eV in a glass. The core is frozen but for the hole."], "members": [{"member": "a vacancy of O (built at O206), 3.1 Å into the amorphous HfO₂ from interface 2: Zn54, 1.7 Å from the defect's centre, with bonds to two O and one Hf", "note": "With the defect in charge 0, 5 bonds beyond the defect's own atoms have formed or broken, so the changes include a rearrangement of the stack; in a cell of twice the area, where it may have relaxed to another form, the potential at these atoms differs by up to 0.35 eV in our DFT code's HSE06. Going by the potential at this atom in our DFT code's HSE06, a cell of twice the area would add +0.22 eV to its line.", "HSE06": -0.53, "r²SCAN": -0.49, "PBEsol": -0.44}, {"member": "a vacancy of O (built at O249), 2.0 Å into the amorphous InGaZn₄O₇ from interface 2: Zn45, 1.6 Å from the defect's centre, with bonds to two O and one Ga", "note": "With the defect in charge 0, Zn45 lies 2.2 Å from its own site in the clean stack; 8 bonds beyond the defect's own atoms have formed or broken, so the changes include a rearrangement of the stack."}]}, {"quantity": "the change that the defect makes in an atom's Zn 2p binding energy, in eV, with the defect in charge +2", "methods_and_checks": ["XPS binding energies by ΔSCF in VASP 6.6.1, with plane waves to 420 eV and PAW potentials, in the screened hybrid HSE06, the meta-GGA r²SCAN and the GGA PBEsol, each self-consistent. A binding energy is the total energy with one core electron taken from one atom, less the ground state's, with the atoms held. The valence electrons relax about the hole. The hole is spherical and has no spin, and the other core electrons are frozen, so there are no multiplets, spin–orbit splittings, satellites or widths. The structures were relaxed beforehand in our DFT code's HSE06. The runs have the one k-point (¼, ¼, ¼). The electron leaves the cell, and the hole's periodic images are removed by this study's own solution of Komsa and Pasquarello's model, with the layers' calculated optical permittivities. That leaves a lone hole at its nearest interface, with the thick layer on each side going on for ever, and with any layer of under 8.5 Å between them as it is. No layer has free carriers. The defect has the lowest form that a search found near its site, from starts that were built by rule or proposed by learned potentials. It's named as it was built, and its bonds show what it became. Only a few of the added and near atoms have a hole. Most near ones were picked for a bond to an added atom or for the largest change of their potential in our DFT code, so they aren't typical. Each charge has the spin that a search for lower electronic states found in our DFT code, and keeps it with the hole. Of the charges that stayed at the defect, those given are up to three that HSE06 has lowest as the Fermi level crosses the upper half of the gap of amorphous InGaZn₄O₇, with the one at its top, and the neutral one of a bare O vacancy. None under −4 was tried, and those over +4 only for some impurities and added protons. The defect's own images are removed by that model too, with static permittivities, and its cell is lined up with the clean stack at the far atoms. Each binding energy is calculated as a difference from the same line in a gas, and put on an absolute scale by the measured Zn 2p₃/₂ at 1029.1 eV in Zn (as given in J. Chem. Phys., 68, 696, 1978). A shift uses no measured value. The valence edge of amorphous InGaZn₄O₇ is its bulk's, at the layer's middle in the clean stack, in each functional's own bands, and a crystal's includes spin–orbit coupling. Its distance from this cell's last filled level is our DFT code's, with r²SCAN's for PBEsol. A measurement from the Fermi level is higher by that level's height over the edge. Against measurements, this study's HSE06 values (r²SCAN's at metals) were off on average by 0.32 eV (28.4%) in 55 shifts of atoms at interfaces or defects (with the right sign in 50 of the 51 of 0.3 eV or more), 0.33 eV (12.1%) in 16 shifts between layers (with the right sign in 16 of the 16 of 0.3 eV or more) and 0.42 eV (42% of a typical shift of 1 eV) in 38 lines counted from another element's or from a metal's Fermi level. Our marks are 25% with nine right signs in ten for each of the first two groups, and 0.5 eV for the third. By those, the first misses. Without GeO₂'s values, whose miss led us to change Ge's PAW file, the first group was 0.29 eV (26.6%) off, and the first misses. 49 more measured values have no calculated one. A measured peak's assignment to a bonding is itself often inferred, and some were measured on another shell, as Ga's and Ge's 3d. As a test of the frozen core, HSE06's shifts between gas molecules were set against all-electron ΔSCF in PySCF: Zn 2p was, on average over 2 shifts, 0.07 eV (5%) too small. Each value is one atom's, in one small model, and atoms of one bonding differ by a few tenths of an eV in a glass. The core is frozen but for the hole."], "members": [{"member": "a vacancy of O (built at O206), 3.1 Å into the amorphous HfO₂ from interface 2: Zn54, 2.3 Å from the defect's centre, with bonds to four O", "note": "With the defect in charge +2, 4 bonds beyond the defect's own atoms have formed or broken, so the changes include a rearrangement of the stack.", "HSE06": 0.47, "r²SCAN": 0.43}, {"member": "a vacancy of O (built at O249), 2.0 Å into the amorphous InGaZn₄O₇ from interface 2: Zn45, 2.7 Å from the defect's centre, with bonds to four O", "note": "With the defect in charge +2, a neighbouring O has moved into the vacant site; Zn45 lies 1.7 Å from its own site in the clean stack; O215 lies 2.2 Å from its own site in the clean stack; 19 bonds beyond the defect's own atoms have formed or broken, so the changes include a rearrangement of the stack."}]}]}